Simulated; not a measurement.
{"formula": "BaC2O4", "space_group": "P-1", "property": "band gap", "method": {"name": "HSE06, without phonons or spin–orbit coupling, but for the values that name the coupling", "program": "dft", "known_error": "In our tests on crystals other than halides to which it gave 4 to 6 eV, HSE06 missed 14 measured band gaps by 0.4 eV on average, nearly always too narrow, and 28 edges of absorption by as much, either way."}, "notes": ["HSE06's band edges were sought on its k-mesh, at points where the ground state's bands lie at or near their edges, and where its own levels pointed to a narrower gap. So a place that symmetry doesn't fix is usually taken from those bands, and is only rough.", "Coordinates of k are in the reciprocal axes of the conventional cell."], "values": {"band_gap_eV": 4.88, "gap_type": "indirect", "valence_top_at": "near k = (0.46, 0.22, −0.34)", "conduction_bottom_at": "zone-boundary point k = (0, 0.5, 0)", "least_direct_gap_eV": 5.05, "least_direct_gap_at": "zone-boundary point k = (0, 0.5, 0)", "band_gap_with_spin_orbit_eV": 4.88}, "structure": {"cell": {"a": 4.553, "b": 5.121, "c": 8.802, "alpha": 79.41, "beta": 87.14, "gamma": 84.91}, "sites": [["Ba", "2i", 0.1461, 0.0074, 0.2533], ["C", "2i", 0.3659, 0.4993, 0.56], ["C", "2i", 0.3704, 0.6008, 0.0175], ["O", "2i", 0.2027, 0.7123, 0.5522], ["O", "2i", 0.2088, 0.5332, 0.1351], ["O", "2i", 0.3373, 0.2864, 0.6535], ["O", "2i", 0.3425, 0.8214, 0.9268]], "relaxed_in": "r²SCAN", "starting_structure": "a calculated one from the Alexandria database"}, "ground_state": {"method": "r²SCAN", "program": "dft", "energy_above_hull_meV_per_atom": 77, "band_gap_eV": 3.57, "magnetic_order": "none"}, "notes_on_the_results": {"notes": ["Spin–orbit coupling doesn't change the gap in r²SCAN on this structure, and so is taken not to change HSE06's."]}, "run_times": {"this_property": ["HSE06 single point with band energies (14 atoms, 32 k-points, bands at 6 k-points): 13 s on 16 vCPUs (AMD EPYC).", "r²SCAN+SOC single point with band energies (14 atoms, 60 k-points, with a search for the band edges over many further k-points): 13 s on 16 vCPUs (AMD EPYC).", "Together these used 6.9 vCPU-minutes.", "Of these, the runs added for a study of the band edges with spin–orbit coupling (methods run: r²SCAN+SOC) used 3.5 vCPU-minutes.", "A calculation may also rest on runs that weren't added for it."]}}